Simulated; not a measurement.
{"material": "rutile TiO₂ with 4 Al for Ti and 2 O vacancies in 12 formula units, in the lowest arrangement found, stress-free", "wanted": "its energy against competing phases", "series": ["rutile TiO₂ with n times 2 Al for Ti and 1 O vacancy, in the lowest arrangement found, stress-free: the share changes"], "method": "Plane-wave PAW DFT in VASP 6.6.1 (a patched build, r10), at 0 K and without spin, in a neutral periodic cell, Ti₈Al₄O₂₂. It has a cutoff of 600 eV, mostly the GW potentials, a correction for Pulay stress, and 8 k-points, moved a quarter of a step off Γ. The learned potential PET-MAD relaxed a sample of 640 distinct arrangements of the added and missing atoms. It then searched for distortions from 222 shaken starts, and PBEsol relaxed its lowest 6 minima and went on from the lowest. The arrangements had two searches, of which the second and longer favoured symmetric ones, and replaced the first only if PBEsol put it 3 meV per formula unit lower. As the cell repeats, its added Al atoms form endless sheets of sites under 4.7 Å apart. Each functional relaxed the atoms and the lattice itself, and went on downhill wherever a vibration at Γ was unstable, alone or with a strain, whose stiffness was taken from the learned potential. So only distortions with this cell's period were tried. Each other phase has its own search and relaxations, in a cell and on a k-mesh of its own. The α-PbO₂-type and corundum cells had no test of their vibrations in DFT. HSE06's energies are for the r²SCAN+rVV10 structures, as PBEsol's on a fine k-mesh plus the hybrid's change from it on a coarse one.", "definitions": "A formula unit is that of the undoped host, TiO₂, with its share of any added or missing atoms. Energies have no zero-point or thermal part, and no surfaces. A cell's framework is the bonds of the cations on Ti's sites, up to 1.3 times each one's mean length. The cell counts as its phase while it keeps most of the ideal framework's bonds, gains few others, and keeps roughly its shape, so it may be tilted, distorted, or rebuilt around a dopant. Coordinations are Hoppe's effective ones. Other compounds of these elements, which weren't tried, may lie lower.", "known_errors": ["Against measurements, where the first method is judged by marks that were set beforehand.", "The enthalpy from undoped rutile to anatase, brookite and α-PbO₂-type TiO₂, in r²SCAN+rVV10, PBEsol, the LDA and HSE06: 3 changes are off by 169%, 287%, 240% and 305% of their mean size (mark 50%); the sign is right in 0, 0, 0 and 0 of 3 (mark 100%). That misses.", "No energy of splitting has a check against measurements.", "Every method here puts undoped anatase, brookite and α-PbO₂-type TiO₂ below rutile, though all three are measured to lie above it.", "In four cases, finer k-meshes moved these energies by up to 1.5 meV per formula unit (6% of that difference), and HSE06's by up to 4 meV (1% of that one).", "A doped cell is one arrangement, and not an average over them. So the arrangement, and the cell's shape, can decide the sign of a change, and of a trend with the share.", "The learned potential slightly favours polar forms. Of the first 135 cells that were searched again from another seed, two ended lower, by 1 and 4 meV per formula unit. "], "doubts": ["Some of these results are doubtful; see the notes after them."], "a_formula_unit_could_split_into": {"rutile TiO₂": 0.667, "corundum Al₂O₃": 0.167}, "the anatase phase's energy over the rutile one's, in meV per formula unit": {"r²SCAN+rVV10": -91.3, "PBEsol": -131.3, "LDA": -92.7, "HSE06": -170.3, "methods_agree_on_the_sign": "yes"}, "the α-PbO₂-type phase's energy over the rutile one's, in meV per formula unit": {"r²SCAN+rVV10": -18.1, "PBEsol": -20.6, "LDA": -26.3, "HSE06": -10.0, "methods_agree_on_the_sign": "yes"}, "its energy over the compounds into which it could split, in meV per formula unit": {"r²SCAN+rVV10": 280.4, "PBEsol": 255.1, "LDA": 287.9, "HSE06": 240.1, "methods_agree_on_the_sign": "yes"}, "changes": {"from": "rutile TiO₂, stress-free", "the anatase phase's energy over the rutile one's, in meV per formula unit": {"r²SCAN+rVV10": -87.0, "PBEsol": -68.5, "LDA": -58.1, "HSE06": -79.0, "methods_agree_on_the_sign": "yes"}, "the α-PbO₂-type phase's energy over the rutile one's, in meV per formula unit": {"r²SCAN+rVV10": 8.5, "PBEsol": 1.8, "LDA": 2.2, "HSE06": -3.8, "methods_agree_on_the_sign": "no"}}, "each_phase_in_r²SCAN+rVV10": {"rutile": {"space_group": "Pmma", "a_b_c_A": [4.517, 4.517, 2.941], "volume_per_formula_unit_A3": 29.95, "mean_bond_A_and_coordination": {"Ti": [1.923, 5.2], "Al": [1.844, 5.0]}, "framework's_bonds": {"ideal": 66, "lost": 0, "new": 0}, "largest_shift_from_an_ideal_site_A": 0.37, "HSE06_gap_eV": 3.75}, "anatase": {"space_group": "C2/c", "a_b_c_A": [3.831, 3.484, 9.928], "volume_per_formula_unit_A3": 32.88, "mean_bond_A_and_coordination": {"Ti": [1.906, 5.2], "Al": [1.833, 4.8]}, "framework's_bonds": {"ideal": 66, "lost": 2, "new": 0}, "largest_shift_from_an_ideal_site_A": 1.23, "HSE06_gap_eV": 4.82}, "α-PbO₂-type": {"space_group": "P-1", "a_b_c_A": [4.494, 5.436, 4.886], "volume_per_formula_unit_A3": 29.75, "mean_bond_A_and_coordination": {"Ti": [1.927, 5.2], "Al": [1.837, 4.9]}, "framework's_bonds": {"ideal": 66, "lost": 0, "new": 0}, "largest_shift_from_an_ideal_site_A": 0.56, "HSE06_gap_eV": 4.27}, "rutile TiO₂": {"space_group": "P4_2/mnm", "a_b_c_A": [4.584, 4.584, 2.951], "volume_per_formula_unit_A3": 31.0, "mean_bond_A_and_coordination": {"Ti": [1.954, 6.0]}, "framework's_bonds": {"ideal": 48, "lost": 0, "new": 0}, "largest_shift_from_an_ideal_site_A": 0.0, "HSE06_gap_eV": 3.4}, "corundum Al₂O₃": {"space_group": "R-3c", "a_b_c_A": [4.75, 4.75, 12.963], "volume_per_formula_unit_A3": 42.21, "mean_bond_A_and_coordination": {"Al": [1.899, 5.8]}, "framework's_bonds": {"ideal": 24, "lost": 0, "new": 0}, "largest_shift_from_an_ideal_site_A": 0.0, "HSE06_gap_eV": 8.2}}, "notes_on_the_results": {"doubts": ["From some starts the learned potential relaxed the α-PbO₂-type cell into another structure, which it put about 42 meV per formula unit lower, so that cell is probably only metastable."]}, "run_times": ["a search with the learned potential PET-MAD, 5 runs (10 to 34 atoms): 32 to 479 s each on 16 vCPUs (AMD EPYC).", "a search with the learned potential PET-MAD, 3 runs (34 atoms): 557 to 775 s each on 32 vCPUs (AMD EPYC, Intel Xeon).", "PBEsol relaxation in VASP, 16 runs (34 atoms): 144 to 775 s each on 32 vCPUs (AMD EPYC, Intel Xeon).", "PBEsol forces on displaced atoms in VASP, 7 runs (34 atoms): 807 to 1,593 s each on 32 vCPUs (AMD EPYC, Intel Xeon).", "r²SCAN+rVV10 relaxation in VASP, 4 runs (34 atoms): 751 to 1,464 s each on 32 vCPUs (AMD EPYC, Intel Xeon).", "PBEsol permittivity and Born charges by perturbation theory in VASP, 3 runs (34 atoms): 796 to 1,361 s each on 32 vCPUs (AMD EPYC, Intel Xeon).", "r²SCAN+rVV10 forces on displaced atoms in VASP, 8 runs (34 atoms): 680 to 1,241 s each on 32 vCPUs (AMD EPYC, Intel Xeon).", "r²SCAN+rVV10 relaxation under constant forces in VASP (34 atoms): 679 s on 32 vCPUs (AMD EPYC).", "r²SCAN+rVV10 levels on a fine mesh in VASP (34 atoms): 518 s on 32 vCPUs (AMD EPYC).", "PBEsol relaxation under constant forces in VASP (34 atoms): 172 s on 32 vCPUs (Intel Xeon).", "PBEsol levels on a fine mesh in VASP, 4 runs (34 atoms): 219 to 377 s each on 32 vCPUs (AMD EPYC, Intel Xeon).", "LDA relaxation in VASP, 3 runs (34 atoms): 234 to 459 s each on 32 vCPUs (AMD EPYC).", "LDA forces on displaced atoms in VASP, 4 runs (34 atoms): 313 to 1,052 s each on 32 vCPUs (AMD EPYC, Intel Xeon).", "LDA permittivity and Born charges by perturbation theory in VASP (34 atoms): 512 s on 32 vCPUs (AMD EPYC).", "LDA relaxation under constant forces in VASP (34 atoms): 147 s on 32 vCPUs (Intel Xeon).", "LDA levels on a fine mesh in VASP (34 atoms): 262 s on 32 vCPUs (AMD EPYC).", "HSE06 single point in VASP, 5 runs (10 to 34 atoms): 59 to 1,751 s each on 32 vCPUs (AMD EPYC, Intel Xeon).", "dielectric-dependent hybrid single point in VASP (34 atoms): 1,137 s on 32 vCPUs (AMD EPYC).", "a relaxation with the learned potential PET-MAD (34 atoms): 40 s on 8 vCPUs (Intel Xeon).", "PBEsol relaxation in VASP, 6 runs (10 to 24 atoms): 11 to 577 s each on 16 vCPUs (AMD EPYC, Intel Xeon).", "PBEsol forces on displaced atoms in VASP, 8 runs (24 atoms): 512 to 931 s each on 16 vCPUs (AMD EPYC, Intel Xeon).", "r²SCAN+rVV10 relaxation in VASP, 2 runs (10 to 24 atoms): 203 to 1,492 s each on 16 vCPUs (AMD EPYC).", "PBEsol permittivity and Born charges by perturbation theory in VASP (24 atoms): 1,226 s on 16 vCPUs (AMD EPYC).", "r²SCAN+rVV10 forces on displaced atoms in VASP, 2 runs (24 atoms): 730 to 773 s each on 16 vCPUs (Intel Xeon).", "LDA relaxation in VASP, 2 runs (10 to 24 atoms): 18 to 877 s each on 16 vCPUs (AMD EPYC, Intel Xeon).", "LDA forces on displaced atoms in VASP (24 atoms): 286 s on 16 vCPUs (Intel Xeon).", "PBEsol levels on a fine mesh in VASP, 2 runs (10 to 24 atoms): 49 to 295 s each on 16 vCPUs (AMD EPYC, Intel Xeon)."]}